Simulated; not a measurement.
{"property": "capture of carriers at a defect's level", "host": "wurtzite AlN", "formula": "AlN", "space_group": "P6_3mc", "defect": "Ge on a site of Al next to an interstitial N", "symbol": "Ge_Al–N_i", "level": "(-1/-2)", "method": "Every value is calculated by DFT, and not measured, in our plane-wave PAW DFT code. Each is under its method's name: the screened hybrid HSE06; DD-r²SCAN, which is r²SCAN with a share of 1/ε∞ = 0.236 of unscreened exact exchange; the middle-range hybrid HISS; or plain r²SCAN, whose gap is too narrow. The cell has 160 sites, on r²SCAN's lattice, with one mean-value k-point and smooth cutoffs centred on 480 eV (HSE06 and HISS) and 510 eV (DD-r²SCAN and r²SCAN). Each charge's start came from a search of many sites, shapes and spins in r²SCAN and HSE06, on an earlier build. HSE06 relaxed those starts. To find two states that a downhill path joins, one charge's structure is then given the other charge and relaxed. Each method relaxed both states at those spins, and followed each along the line through the minima, with closed shells kept unpolarised. Lower electronic states were searched for at both minima's structures, and not at the other points. The points take a looser SCF tolerance than the default, which moved a test's energy by under 0.2 meV. Where the carrier leaves its orbital on the defect, the difference of the two curves is extended as a straight line. Levels have Kumagai and Oba's correction (Phys. Rev. B 89, 195205), and count from that method's own band edges. The ions beyond the cell are added, as a second vibration that a point charge displaces, to the relaxation energies, Huang–Rhys factors, light, barriers and cross-sections. Cross-sections follow Alkauskas, Yan and Van de Walle (Phys. Rev. B 90, 075202), on each method's anharmonic curves. All take HSE06's electron–phonon coupling with the bands within 26 meV of the edge, uncorrected for the cell's charge, and a point charge's Sommerfeld factor at HSE06's harmonic mean mass. That analysis is by our own code. There is no spin–orbit coupling, dispersion term, vibrational entropy or narrowing of the gap by vibrations.", "lab_check": {"result": "This kind missed most of the marks that were set before it was compared with measurements. Only its levels passed. The figures are HSE06's, mostly for Si, Ge and GaN, and no gate oxide or silicon nitride was checked.", "levels": "Passed in HSE06 and DD-r²SCAN, and missed in the other two. 55 of 57 were found, and missed by 0.13 eV on average (10% of the gap), and by up to 0.67. DD-r²SCAN's missed by 0.13, HISS's by 0.18 and r²SCAN's by 0.28. Differences within a host missed by 0.14 eV, which is 90% of their mean size, though those over 0.2 eV had the right sign in 93% of pairs. The only three in oxides (Ga₂O₃ and ZnO) were all about 0.4 eV too shallow (34 to 71% of their depth). HSE06's gaps of GaN and AlN are 8% too narrow, and the other hybrids' 5 to 16% too wide. Oxides' gaps may be further off.", "relaxation_energies": "Missed. 20 were too large by 0.17 eV on average (53% of the measured mean), as an offset and not a factor, and the other hybrids' were larger still. In GaN about 0.07 eV of that comes from how the measured ones are defined. Changes within a host were good to 28%, and those over 0.1 eV had the right sign in 96% of pairs. Ten phonon energies were 37% too low, largely as they leave out the ions beyond the cell.", "light": "Missed. All 16 energies were too low, by 0.45 eV on average (17%; DD-r²SCAN's missed by 12% and HISS's by 11%) and by up to 1.3 in ZnO, though changes over 0.2 eV within a host all had the right sign. Ten widths in GaN were within 11% on average, but their order was unreliable.", "cross_sections": "Missed badly. 30 of 44 got a value. The 16 that release under three times their relaxation energy were off by a median factor of 10, and by up to 10⁵. The other 14 were off by a median factor of about 6,000, and by up to 10¹⁰ or more, nearly all too low, as were all 7 at attractive centres.", "barriers": "Missed. The cross-sections' own had a value for only 11, which missed by 0.02 eV on average, or as much as their size. Of the 16 classical barriers on the curves, 8 were under 0.1 eV, and the rest were 0.12 to 2.3 eV. So a high barrier or a small cross-section here doesn't show that the real capture is slow."}, "known_error": "A random sample, of 69 levels of 25 defects, was repeated in HSE06 in a cell about twice as large, at one k-point. In gaps over 2 eV the levels moved by 0.3% of the gap on average, the relaxation energies by 1.5% of their mean and the barriers by 5% of theirs. In narrower gaps those were 1.3%, 7% and 27%, the last mostly in a few cases. Cross-sections typically moved under twofold, but at worst by over 10⁵ (in Ge). By the later, fuller set of those repeats, about one in nine distances between the minima, and one in seven Huang–Rhys factors, moved by 10% or more. Searching 26 crossings in all coordinates changed their barriers by about 20% of their mean, and lowered 5 by over 0.1 eV. In a small cell, VASP's HSE06 repeated 172 sums of the two relaxation energies to 0.3% of their mean in the wider gaps, and to 0.5% in the narrower. In one more it ended in another electronic state, and was 55% higher. A barrier that rests on an extended curve is rough. Searching 61 defects again, with three times the random moves, found a lower state at 7 of their 183 stable charges (4%).", "definitions": "Q is the mass-weighted distance along the straight line from the higher charge's minimum (x = 0) to the lower's (x = 1). A charge's relaxation energy is its energy at the other's structure above its own minimum. Its phonon energy is from the cell's curvature along Q about that minimum, and its Huang–Rhys factor counts the phonons in its relaxation. A barrier on the curves is the least classical energy at which the two states meet, with the carrier at its band's edge. Tunnelling or a crossing off the line can make a real activation energy far lower, and a repulsive centre's field adds to it. Marcus's is (released − λ)²/4λ, for the mean relaxation energy λ, where the two are within twofold. A capture is inverted if it releases more than the final charge's relaxation energy. Light's energies are vertical ones, between the level and that band's edge. They're given where they lie in the gap and both charges keep the carrier on the defect, and don't show that it glows. A width is at half height, for a Gaussian. It takes one vibration along the line for all those in the cell, and so is narrower than they would give wherever soft and stiff ones both take part. A cross-section is for direct capture by many phonons alone, into one final structure, and is the coefficient over √(3kT/m), with the density-of-states mass. It leaves out capture through excited or hydrogen-like states, other vibrations, Auger capture and light, so a real one can be far larger. The carrier is taken to be in its band, though many oxides trap holes by themselves. A host's atom between the sites, with an empty site beside it, has sometimes just swung aside by about 1 Å, with its bonds whole. A small v is a vacancy.", "notes_with_values_in_HSE06_unless_they_name_another_method": ["Some of these results are doubtful; see the notes after them."], "band_gap_eV": {"HSE06": 5.59, "DD-r²SCAN": 6.65, "HISS": 6.62, "r²SCAN": 4.91}, "level_above_valence_band_eV": {"HSE06": 3.69, "DD-r²SCAN": 4.21, "HISS": 4.12, "r²SCAN": 3.21}, "distance_between_the_minima_u½Å": {"HSE06": 1.94, "DD-r²SCAN": 2.03, "HISS": 2.06, "r²SCAN": 1.93}, "longest_move_of_an_atom_Å": {"HSE06": 0.32, "DD-r²SCAN": 0.34, "HISS": 0.34, "r²SCAN": 0.32}, "part_of_each_relaxation_energy_from_ions_beyond_the_cell_eV": 0.2, "states": [{"charge": -1, "net_spin_μB": 1, "structure_in_HSE06": "One N lies between the sites, with 1 Ge at 1.75 Å, 4 Al at 1.95 to 2.45 Å and 3 N at 2.07 to 2.52 Å. One Ge lies on a 4-fold site of Al, with 4 N at 1.75 to 1.89 Å. Those two atoms are 1.75 Å apart. Of the host's other atoms, these have drawn together: Al–N from 3.08 to 1.99 Å.", "relaxation_energy_eV": {"HSE06": 1.35, "DD-r²SCAN": 1.44, "HISS": 1.51, "r²SCAN": 1.27}, "phonon_energy_meV": {"HSE06": 52, "DD-r²SCAN": 52, "HISS": 53, "r²SCAN": 51}, "Huang_Rhys_factor": {"HSE06": 24.0, "DD-r²SCAN": 26.0, "HISS": 27.0, "r²SCAN": 23.0}}, {"charge": -2, "net_spin_μB": 0, "structure_in_HSE06": "One N lies between the sites, with 1 Ge at 1.76 Å, 4 Al at 2.03 to 2.09 Å and 5 N at 2.37 to 2.53 Å. One Ge lies on a 4-fold site of Al, with 4 N at 1.76 to 1.89 Å. Those two atoms are 1.76 Å apart. Of the host's other atoms, these have drawn together: Al–N from 3.08 to 1.91 Å.", "relaxation_energy_eV": {"HSE06": 1.68, "DD-r²SCAN": 1.81, "HISS": 1.87, "r²SCAN": 1.61}, "phonon_energy_meV": {"HSE06": 61, "DD-r²SCAN": 61, "HISS": 61, "r²SCAN": 60}, "Huang_Rhys_factor": {"HSE06": 26.0, "DD-r²SCAN": 28.0, "HISS": 29.0, "r²SCAN": 25.0}}], "electron_capture": {"reaction": "Ge_Al–N_i(-1) + e⁻ → Ge_Al–N_i(-2)", "centre": "repulsive", "energy_released_eV": {"HSE06": 1.91, "DD-r²SCAN": 2.44, "HISS": 2.49, "r²SCAN": 1.7}, "barrier_on_the_curves_eV": {"HSE06": 0.01, "DD-r²SCAN": 0.05, "HISS": 0.05, "r²SCAN": 0.0}, "Marcus's_barrier_eV": {"HSE06": 0.03, "DD-r²SCAN": 0.1, "HISS": 0.1, "r²SCAN": 0.01}, "emitted_light_eV": {"HSE06": 0.22, "DD-r²SCAN": 0.63, "HISS": 0.62, "r²SCAN": 0.09}, "absorbed_light_that_frees_the_carrier_eV": {"HSE06": 3.26, "DD-r²SCAN": 3.88, "HISS": 4.0, "r²SCAN": 2.96}, "direct_multiphonon_cross_section_at_300_K_cm²": {"HSE06": 5.1e-18, "DD-r²SCAN": 2e-18, "HISS": 2.2e-18, "r²SCAN": 5.8e-18}, "its_range_among_the_hybrids_in_decades": 0.4, "in_HSE06": {"coupling_eV_per_u½Å": 0.016, "coupling_taken_at": "Ge_Al–N_i(-2)", "Sommerfeld_factor_at_300_K": 0.0077, "coefficient_at_300_K_cm³_per_s": 1.1e-10, "cross_section_cm²": {"150 K": 1.3e-18, "450 K": 9e-18}, "its_activation_energy_near_300_K_eV": 0.04}}, "hole_capture": {"reaction": "Ge_Al–N_i(-2) + h⁺ → Ge_Al–N_i(-1)", "centre": "attractive", "energy_released_eV": {"HSE06": 3.69, "DD-r²SCAN": 4.21, "HISS": 4.12, "r²SCAN": 3.21}, "barrier_rests_on_an_extended_curve_in": "r²SCAN", "barrier_on_the_curves_eV": {"HSE06": "not found, as too few points count", "DD-r²SCAN": "not found, as too few points count", "HISS": "not found, as too few points count"}, "Marcus's_barrier_eV": {"HSE06": 0.78, "DD-r²SCAN": 1.03, "HISS": 0.88, "r²SCAN": 0.54}, "emitted_light_eV": {"HSE06": 2.34, "DD-r²SCAN": 2.77, "HISS": 2.62, "r²SCAN": 1.94}, "its_width_at_0_K_eV": {"HSE06": 0.62, "DD-r²SCAN": 0.63, "HISS": 0.65, "r²SCAN": 0.59}, "absorbed_light_that_frees_the_carrier_eV": {"HSE06": 5.37, "DD-r²SCAN": 6.02, "HISS": 6.0, "r²SCAN": 4.82}, "doubts_on_the_cross_section": "An attractive centre often captures much faster through its hydrogen-like states.", "direct_multiphonon_cross_section_at_300_K_cm²": {"r²SCAN": 1.9e-20}, "in_HSE06": {"coupling_eV_per_u½Å": 0.11, "coupling_taken_at": "Ge_Al–N_i(-1)", "Sommerfeld_factor_at_300_K": 32.0}}, "agreement_between_methods": {"the_level_lies": {"in the gap's upper half": "HSE06, DD-r²SCAN, HISS and r²SCAN"}, "the_electron's_capture_is": {"inverted": "HSE06, DD-r²SCAN, HISS and r²SCAN"}, "the_hole's_capture_is": {"inverted": "HSE06, DD-r²SCAN, HISS and r²SCAN"}, "range_of_λ_among_the_hybrids_as_percent_of_its_mean": 11}, "atoms_in_HSE06": {"orbital_that_takes_the_carrier": "By Löwdin's projections at x = 0.5 and one k-point, which can make like atoms differ, it has 44% on N5 (mostly p), 29% on N1 (mostly p) and 8% on N8 (mostly p), and 3% on the half of the atoms that is furthest from the defect.", "bonds_and_near_distances_that_change_most_Å_from_-1_to_-2": ["Al4–N1 2.452 → 2.088", "Al3–N1 2.430 → 2.072", "N1–N5 2.07 → 2.37", "Al4–N7 1.952 → 2.040", "Al5–N5 1.991 → 1.907", "N6–Al3 1.951 → 2.031", "Al2–N1 1.959 → 2.033"], "columns": "atom | place at x = 0, in Å from the defect's middle | move to x = 1, in Å | moments at x = 0 and 1, in μB | Bader charges likewise", "nearest_atoms": ["N1 | -0.41 -0.24 0.73 | -0.23 -0.13 -0.18 | 0.30 0.00 | -1.81 -2.11", "Ge1 | 0.41 0.24 -0.73 | -0.02 -0.01 -0.01 | 0.02 0.00 | 2.09 2.05", "N2 | 2.01 1.17 -1.09 | -0.01 -0.01 0.01 | 0.00 0.00 | -2.21 -2.21", "N3 | 0.54 -1.56 -1.27 | 0.04 -0.01 -0.04 | 0.01 0.00 | -2.23 -2.23", "N4 | -1.09 1.25 -1.26 | 0.02 0.04 -0.04 | 0.01 0.00 | -2.23 -2.23", "Al1 | 0.42 -1.44 2.03 | -0.05 0.06 -0.04 | 0.02 0.00 | 2.50 2.50", "Al2 | -1.04 1.09 2.03 | 0.03 -0.07 -0.04 | 0.02 0.00 | 2.50 2.50", "N5 | 0.71 0.41 2.34 | -0.02 -0.01 0.02 | 0.42 0.00 | -2.04 -2.45", "Al3 | -1.04 -2.31 -0.37 | 0.00 0.11 0.04 | 0.02 0.00 | 2.48 2.49", "Al4 | -2.53 0.27 -0.38 | 0.10 -0.05 0.05 | 0.02 0.00 | 2.48 2.49", "Al5 | 0.51 0.30 4.32 | 0.04 0.02 -0.06 | 0.03 0.00 | 2.50 2.50", "N6 | -1.05 -4.15 -1.04 | 0.01 0.03 0.02 | 0.00 0.00 | -2.48 -2.47", "N7 | -4.13 1.17 -1.05 | 0.03 -0.01 0.02 | 0.00 0.00 | -2.48 -2.47", "N8 | 2.19 1.28 4.09 | 0.05 0.03 0.05 | 0.06 0.00 | -2.44 -2.48"]}, "curves_in_HSE06": {"columns": "x | Q in u½Å | the cell's energy in eV above its own minimum, of Ge_Al–N_i(-1) | of Ge_Al–N_i(-2). Brackets mark a point that the curve leaves out, as one charge's electrons are changing their state there or before it, and a dash one that wasn't obtained.", "points": ["-1.48 | -2.87 | (1.593) | –", "-1.04 | -2.01 | 1.370 | (4.579)", "-0.69 | -1.33 | 0.606 | (3.825)", "-0.34 | -0.67 | 0.148 | 2.589", "0.00 | 0.00 | 0.000 | 1.482", "0.25 | 0.48 | 0.075 | 0.852", "0.50 | 0.97 | 0.295 | 0.389", "0.75 | 1.45 | 0.654 | 0.100", "1.30 | 2.52 | 1.923 | 0.157", "1.58 | 3.06 | 2.831 | 0.626", "1.84 | 3.57 | (3.888) | 1.433", "2.10 | 4.07 | – | 2.641"]}, "host_crystal": {"primitive_cell_Å": ["3.1071 0.0000 0.0000", "-1.5536 2.6908 0.0000", "0.0000 0.0000 4.9789"], "supercell_matrix": [[-4, 0, 0], [1, -2, 2], [2, 5, 0]], "nearest_image_Å": 12.4, "means_over_directions_in_r²SCAN": {"optical_permittivity": 4.24, "static_permittivity": 8.23, "mean_longitudinal_optical_phonon_meV": 113}, "masses_of_one_band_and_valley_in_HSE06": {"electron": {"density_of_states": 0.3, "harmonic_mean": 0.3}, "hole": {"density_of_states": 1.6, "harmonic_mean": 0.64}}}, "notes_on_the_results": {"notes_with_values_in_HSE06_unless_they_name_another_method": ["This Ge_Al–N_i(-1) lies 0.49 eV above the lowest that was found at that charge, and so is metastable. The level between the two charges' lowest states is at 4.18 eV from the valence band's edge.", "Ge_Al–N_i(-1) is never the lowest charge (a negative U), by at least 0.33 eV: 0 and -2 are equal at 4.51 eV from the valence band's edge."]}, "run_times": ["HSE06 relaxation and search for lower electronic states in our DFT code, 4 runs (161 atoms): 19 to 26 s each on one H100.", "HSE06 in our DFT code: both charges' relaxations, the points of both curves, and the searches for lower electronic states (161 atoms): 109 s on one H100.", "HSE06 relaxation of the perfect supercell, and band edges in the primitive cell, in our DFT code (160 atoms): 16 s on one H200.", "HSE06 electron–phonon couplings with the band edges in our DFT code (161 atoms): 84 s on one H100.", "DD-r²SCAN in our DFT code: both charges' relaxations, the points of both curves, and the searches for lower electronic states (161 atoms): 142 s on one H100.", "DD-r²SCAN relaxation of the perfect supercell, and band edges in the primitive cell, in our DFT code (160 atoms): 17 s on one H200.", "HISS in our DFT code: both charges' relaxations, the points of both curves, and the searches for lower electronic states (161 atoms): 163 s on one H100.", "HISS relaxation of the perfect supercell, and band edges in the primitive cell, in our DFT code (160 atoms): 34 s on one H200.", "r²SCAN in our DFT code: both charges' relaxations, the points of both curves, and the searches for lower electronic states (161 atoms): 414 s on 32 vCPUs (Intel Xeon 6975P-C).", "r²SCAN relaxation of the perfect supercell, and band edges in the primitive cell, in our DFT code (160 atoms): 12 s on one H200."]}